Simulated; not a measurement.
{"formula": "Y3PdPtAgIn3", "space_group": "P-6", "property": "optical response and colour of a metal", "method": {"name": "r²SCAN", "program": "dft", "known_error": "In our tests on 21 metals, its reflectance near 633 nm missed the measured one by 4 percentage points in the median, but by 19 to 28 in copper, TiN and AuAl₂, and in an earlier test by 38 in VN."}, "notes": ["The spectrum is that of independent particles, without local fields or spin–orbit coupling. The free electrons' damping isn't calculated, but taken as 0.1 eV. The transitions between bands are smeared by 0.1 eV, and their lifetimes, which would smooth peaks and dips, are left out.", "A reflectance is a flat surface's at normal incidence, and the colour is that of its mirror reflection in daylight. They and ε are means over polarisations. The film is free-standing and has that mean ε, and the sunlight is AM1.5G. The sphere is far smaller than the wavelength, and a value for a range is a mean over photon energy. The dip is the lowest clear local minimum from 390 to 750 nm, and its place is only rough.", "The lowest plasmon is taken as the first energy at which ε₁ rises through zero with an ε₂ under 2, or under 5 if that zero is sharp. The strongest peak of energy loss can lie far higher. Over 8 eV ε₁ often grazes zero, so the plasmon can be many eV wide, and another zero could have counted. Its energy hasn't been tested against measurement."], "structure": {"cell": {"a": 7.812, "c": 3.765}, "sites": [["Y", "3j", 0.0794, 0.3412, 0], ["Pd", "1b", 0, 0, 0.5], ["Pt", "1d", "1/3", "2/3", 0.5], ["Ag", "1e", "2/3", "1/3", 0], ["In", "3k", 0.3953, 0.327, 0.5]], "relaxed_in": "r²SCAN", "starting_structure": "a calculated one from the Open Quantum Materials Database"}, "values": {"unscreened_plasma_energy_of_free_electrons_eV": 3.64, "least_unscreened_plasma_energy_over_polarisations_eV": 2.75, "polarisation_of_plasmon_and_onset": "along c", "lowest_plasmon_eV": 11.66, "interband_onset_eV": null, "reflectance_percent": {"450 nm": 47, "550 nm": 53, "633 nm": 55, "650 nm": 55}, "permittivity_at_633_nm": {"ε1": 0.0, "ε2": 21}, "dip_in_reflectance": {"wavelength_nm": 450, "reflectance_percent": 47}, "interband_ε2": {"0.5 eV": 20, "0.75 eV": 16, "1 eV": 24, "1.25 eV": 40, "1.5 eV": 30, "2 eV": 21, "3 eV": 15, "5 eV": 6.1}, "plasmonic_quality_−ε1/ε2_at_633_nm": 0.0, "colour_CIELAB": {"L*": 78, "a*": 0, "b*": 6, "C*": 6}, "sunlight_absorbed_by_an_opaque_piece_percent": 43, "daylight_through_a_10_nm_film_percent": 24, "width_of_hyperbolic_range_eV": 0.0, "absorption_of_a_small_sphere_in_water_um2_per_um3": {"400 to 700 nm": 16, "700 to 1350 nm": 4.4}, "mean_interband_ε2_from_800_to_2500_nm": 26}, "ground_state": {"method": "r²SCAN", "program": "dft", "energy_above_hull_meV_per_atom": 0, "magnetic_order": "none"}, "notes_on_the_results": {"notes": ["The free electrons' plasma energy is 3.64 eV (2.7 across c and 5.0 along c). The plasmon is given for light polarised along c, where the crystal conducts best. That polarisation's ε₁ first rises through zero at 0.93 eV, but with an ε₂ of 12 that is too damped to count as a plasmon. The lowest zero that is sharp, or has little loss, is the plasmon at 11.66 eV.", "Up to 8 eV, the mean ε₂ of the transitions between bands has a local peak of 40 at 1.3 eV. For light polarised along c, the ε₂ of the transitions between bands is already over 1 at 0.3 eV, the lowest energy that is looked at, so no onset is given. A clear window, in which it stays under 1 just above the plasmon, is looked for only where the plasmon lies under 5 eV.", "At 633 nm, by axis, ε is 1.0 + 23i across c and −2.1 + 17i along c.", "The absorption of a small sphere of it in water has no strong, clear peak between 0.5 and 5 eV, but rises to 90 μm² per μm³ by 5 eV. The sphere's plasmon needs ε₁ near −3.5 and a small ε₂.", "From 1.27 eV to 2.05 eV, ε₁ is negative for one polarisation and positive for another, and that is the widest of several such stretches. But to count as hyperbolic it has to be larger in size than ε₂ in both, and no such range is 0.05 eV wide. Within that stretch it comes nearest at 1.35 eV, where ε is 7.5 + 39i across c and −6.9 + 36i along c."]}, "run_times": {"this_property": ["r²SCAN single point with independent-particle optics (9 atoms, 432 k-points, 148 bands, k·p interpolation between the k-points): 2.3 min on 4 vCPUs (AMD EPYC)."]}}